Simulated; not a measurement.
{"step": "CH3I* → CH3* + I*", "face": "NiAl(110)", "about": "Part of a network of reactions for the thermal atomic layer deposition of NiAl on itself. The slab was cut from the crystal at rev-vdW-DF2's lattice (a = 2.881 Å), and is 6.2 Å thick, with its lowest 50% of atoms held and Al and Ni outermost. In rev-vdW-DF2 it had the lowest surface energy of 8 endings of 5 low-index faces that aren't polar, each in its smallest cell, at chemical potentials midway between those of the film's equilibria with its two neighbouring solids. In rev-vdW-DF2's tests of this slab with Cl, CO and an adatom, a finer k-mesh than the energies' moved an energy of adsorption by up to 0.02 eV (1.2%), a wider cell (where the site was the same) by 0.01 eV (1.1%), and more held layers by 0.04 eV (2.9%), where the percentages are of those energies' mean size.", "method": "Plane-wave PAW DFT in our DFT code. rev-vdW-DF2 made the structures and vibrations, from starts that learned potentials proposed, and r²SCAN+rVV10, optB88-vdW and RPBE are single points on those structures. optB88-vdW is close kin to rev-vdW-DF2, so their agreement shows little, and RPBE has no dispersion, so it binds large fragments too weakly. A star marks what is adsorbed. Each fragment is alone in its cell on a clean face, where a film that grows is crowded and rough. Energies are electronic, with no zero-point energy unless they say so. The slab is Al32Ni32, with its lowest 32 atoms held, in a cell of 0.94 nm² by 25 Å, with a dipole correction. Its k-mesh is 2×2 shifted for structures and 3×3 for energies, which are extrapolated from a Gaussian smearing of 0.2 eV. Each energy had a search for lower electronic states. rev-vdW-DF2's also tested for a magnet, and the other methods have spin only where it found one. Wavenumbers are with the slab held still, so by the reduced mass the stretch of a bond to one of its atoms is too low, by up to about half where that atom is much the lighter. Reactants and products are each at their lowest found, and apart, from runs that aren't among those timed here. Free molecules and solids were relaxed in rev-vdW-DF2 too, in cells and meshes of their own, and each method has one cutoff for them and the slab. Atoms count as bonded within 1.22 times the sum of their covalent radii plus 0.1 Å, and hollows of different stacking aren't told apart.", "search": "The learned potential PET-MAD began 18 scans and 40 guesses with the bonds half made, and refined the lowest, which it also tried at 24 other places. Another learned potential climbed from 32 copies of the lowest tops. DFT tried 4 of the lowest paths, and a lower one may exist. Moves between sites and conformers are taken to be faster than the step. One calculator jumped between all these structures, which is the likely cause of any warning on its trajectory's energy.", "known_errors": ["Against 15 barriers of small molecules on Ru, Rh, Ir and NiAl, derived from measurements (three are those of functionals that match molecular beams, one of them RPBE), the mean absolute error was 0.41 eV (46% of the mean size) in rev-vdW-DF2, 0.50 (55%) in r²SCAN+rVV10, 0.35 (39%) in optB88-vdW and 0.16 (18%) in RPBE. On average rev-vdW-DF2 put the 7 from the gas 0.56 eV (77%) too low, the 5 splittings on the surface 0.29 eV (31%) too low and the 3 recombinations 0.28 eV (22%) too high. In rev-vdW-DF2, 29 differences between them of over 0.2 eV (0.87 on average) were 58% off, and 86% had the right sign. So rev-vdW-DF2 missed our pass mark (0.2 eV and 25%, with differences under 50% off and 85% right in sign). RPBE met it. Trends between faces are barely tested. No measured case had a halogen, a precursor or a large ligand, or was on Mo or a silicide.", "A random 162 steps were searched again on PET-MAD alone, about three times as hard and from another seed. In rev-vdW-DF2 its top was over 0.1 eV lower (about 14% of a typical barrier) in 24, and that much higher in 11. Only 10 of the lower ones were converged saddles that lead to the products, and those were at most 0.5 eV lower.", "As a test of the program alone, VASP made r²SCAN+rVV10 single points on the same structures for 1099 steps of smaller fragments without spin. Its barriers differed from our DFT code's by a mean 0.004 eV (0.6% of their mean size), and by at most 0.03."], "outcome": "The top is a saddle that was converged on DFT's forces, with a negative curvature along its mode. DFT relaxations from its two sides gave the structures before and after it. Those could stop at 0.05 eV/Å, so either may be a shelf and no true minimum.", "top_above_the_reactants_eV": {"rev-vdW-DF2": 0.52, "r²SCAN+rVV10": 0.3, "optB88-vdW": 0.51, "RPBE": 0.54, "range": "0.24 eV, 51% of their mean size (0.22 eV without RPBE)"}, "top_above_the_free_molecule_eV": {"rev-vdW-DF2": 0.03, "r²SCAN+rVV10": -0.28, "optB88-vdW": 0.01, "RPBE": 0.63, "range": "0.91 eV, 383% of their mean size (0.31 eV without RPBE)", "signs": "differ, but only by RPBE's"}, "reaction_energy_eV": {"rev-vdW-DF2": -1.0, "r²SCAN+rVV10": -1.31, "optB88-vdW": -0.91, "RPBE": -0.69, "range": "0.62 eV, 63% of their mean size (0.40 eV without RPBE)", "signs": "agree"}, "rates": {"about": "By transition-state theory, at kT/h over the highest in free energy of the top and the two sides, with no tunnelling, diffusion or count of equivalent paths. Where two fragments meet, a constant is per site, and is to be multiplied by both coverages. The adsorbate's atoms vibrate harmonically on a rigid slab, with imaginary modes and those under 50 cm⁻¹ raised to that, which understates the entropy of what is loosely bound.", "°C": [200, 300, 400], "forward": {"rev-vdW-DF2_zero_point_change_to_the_top_eV": -0.11, "rev-vdW-DF2_prefactor_over_the_top_at_300_°C_per_s": "1.6e+13", "log10_rate_constant_per_s": {"rev-vdW-DF2": [8.7, 9.5, 10.2], "r²SCAN+rVV10": [11.0, 11.5, 11.9], "optB88-vdW": [8.8, 9.7, 10.3], "RPBE": [8.5, 9.4, 10.1], "range": [2.5, 2.1, 1.8], "range_without_RPBE": [2.3, 2.0, 1.7]}}, "backward": {"rev-vdW-DF2_zero_point_change_to_the_top_eV": -0.05, "rev-vdW-DF2_prefactor_over_the_top_at_300_°C_per_s": "3.1e+14", "log10_rate_constant_per_s": {"rev-vdW-DF2": [-1.4, 1.5, 3.5], "r²SCAN+rVV10": [-2.2, 0.8, 2.9], "optB88-vdW": [-0.2, 2.5, 4.4], "RPBE": [1.9, 4.2, 5.8], "range": [4.1, 3.4, 2.9], "range_without_RPBE": [2.0, 1.7, 1.5]}}, "from_the_gas": {"about": "Of an ideal gas that is trapped at every collision, and then either leaves or takes this step, on 15 sites a nm².", "collisions_per_site_and_s_at_10_Pa": [6800.0, 6200.0, 5700.0], "log10_chance_per_collision": {"rev-vdW-DF2": [-1.5, -1.4, -1.2], "r²SCAN+rVV10": [0.0, 0.0, 0.0], "optB88-vdW": [-1.3, -1.2, -1.1], "RPBE": [-7.9, -6.7, -5.7], "range": [7.9, 6.7, 5.7], "range_without_RPBE": [1.5, 1.4, 1.2]}}}, "in_rev-vdW-DF2": {"apart": {"CH3I*": "I to 1 Ni", "CH3*": "C to 1 Al and 2 Ni", "I*": "I to 2 Al and 2 Ni"}, "along_the_path": {"before": {"eV_against_the_top_on_the_structures_mesh": -0.41, "parting_C1–I5_Å": 2.2, "bonded": "I to 1 Al"}, "top": {"eV_against_the_top_on_the_structures_mesh": 0.0, "parting_C1–I5_Å": 2.95, "bonded": "I to 2 Al and 2 Ni"}, "after": {"eV_against_the_top_on_the_structures_mesh": -1.52, "parting_C1–I5_Å": 3.89, "bonded": "C to 1 Al and 2 Ni; I to 1 Al and 2 Ni"}}, "at_the_top": {"bonds_to_the_slab_Å": {"I5–Ni(s)": [2.68, 2.68], "I5–Al(s)": [2.96, 3.08]}, "own_bonds_Å": {"C1–H2": 1.09, "C1–H3": 1.09, "C1–H4": 1.09}, "bader_charge_e": -0.33, "bader_charges_e": {"C1": -0.14, "H2": 0.04, "H3": 0.04, "H4": 0.04, "I5": -0.32}, "work_function_eV": {"clean": 4.89, "with_it": 4.49}, "d_band_centre_of_the_bonded_atoms_when_clean_eV": -1.53, "moment_of_the_cell_μB": 0.78, "largest_move_of_a_slab_atom_Å": 0.11, "wavenumbers_cm-1": "97i 29 52 59 62 75 99 355 390 699 1355 1358 3010 3178 3187", "structure_Å": "C1 0.00 0.00 3.69; H2 -0.40 0.27 4.66; H3 -0.20 -0.99 3.29; H4 0.86 0.55 3.30; I5 -2.04 1.42 2.10; Al(s) -0.40 0.26 -0.06; Al(s) -3.85 2.70 -0.04; Ni(s) -2.97 0.28 -0.14; Ni(s) -1.28 2.68 -0.14"}}, "notes": ["No barrier was sought between the gas and its adsorbed state."], "run_times": ["a search for a fragment's poses with the learned potential PET-MAD (69 atoms): 169 s on 16 vCPUs (AMD EPYC).", "a search for a step's saddles with the learned potential PET-MAD (69 atoms): 989 s on 16 vCPUs (AMD EPYC).", "rev-vdW-DF2 search for a saddle and its ends in our DFT code, with the learned potential PET-MAD choosing the steps, 3 runs (69 atoms): 673 to 1,087 s each on 16 vCPUs (AMD EPYC).", "rev-vdW-DF2 relaxation of a slab in our DFT code (64 atoms): 23 s on 16 vCPUs (AMD EPYC).", "rev-vdW-DF2 single point on a slab in our DFT code, with a search for lower electronic states, 4 runs (64 to 69 atoms): 12 to 339 s each on 16 vCPUs (AMD EPYC).", "r²SCAN+rVV10 single point on a slab in our DFT code, with a search for lower electronic states, 3 runs (64 to 69 atoms): 68 to 285 s each on 16 vCPUs (AMD EPYC).", "optB88-vdW single point on a slab in our DFT code, with a search for lower electronic states, 3 runs (64 to 69 atoms): 25 to 209 s each on 16 vCPUs (AMD EPYC).", "RPBE single point on a slab in our DFT code, with a search for lower electronic states, 3 runs (64 to 69 atoms): 17 to 238 s each on 16 vCPUs (AMD EPYC).", "searches for saddles and their ends with a learned potential, and not DFT (69 atoms): 47 s on one shared H100.", "rev-vdW-DF2 force constants of an adsorbate by finite differences in our DFT code, 2 runs (69 atoms): 382 to 600 s each on 16 vCPUs (AMD EPYC)."]}